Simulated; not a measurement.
{"formula": "Ba2EuO3Br", "space_group": "P4/nmm", "property": "band gap", "method": {"name": "HSE06, without phonons or spin–orbit coupling", "program": "dft", "known_error": "We have no test on trivalent europium, whose empty 4f level may set the gap, and in our tests on three chalcogenides of divalent europium, whose gaps start from 4f levels, HSE06 was 1 to 1.5 eV narrower than the measured gap."}, "notes": ["The least direct gap is taken within one spin.", "HSE06 with spin–orbit coupling isn't set up here for magnets.", "Spin–orbit coupling, which is left out, splits a partly filled f shell, and may change this gap markedly.", "The remaining notes are on the crystal's structure and ground state.", "r²SCAN puts Eu's filled 4f levels too high, which narrows the gap of a compound of divalent Eu or closes it, and its volume can be 5% too small. It also binds trivalent Eu too weakly, by about 0.6 eV for each Eu atom beyond its usual error, in our test against measurement.", "r²SCAN can choose the wrong magnetic order, or give one to a crystal that really has none."], "caution": "The crystal's structure or ground state is in some doubt; see the notes after the results.", "values": {"band_gap_eV": 3.41, "gap_type": "indirect", "valence_top_at": "Γ", "conduction_bottom_at": "M", "least_direct_gap_eV": 3.74, "least_direct_gap_at": "Γ", "band_gap_with_spin_orbit_eV": null}, "structure": {"origin_choice": 2, "cell": {"a": 4.474, "c": 15.335}, "sites": [["Ba", "2c", 0.25, 0.25, 0.0915], ["Ba", "2c", 0.25, 0.25, 0.3431], ["Eu", "2c", 0.25, 0.25, 0.7873], ["O", "2c", 0.25, 0.25, 0.9313], ["O", "4f", 0.75, 0.25, 0.2354], ["Br", "2c", 0.25, 0.25, 0.5751]], "relaxed_in": "r²SCAN", "starting_structure": "a calculated one, made by putting other elements into a structure from the Materials Project or the Crystallography Open Database and relaxing it with the learned potential PET-OMat"}, "ground_state": {"method": "r²SCAN", "program": "dft", "energy_above_hull_meV_per_atom": 15, "band_gap_eV": 0.29, "magnetic_order": "ferromagnetic", "kind_of_order_is_decided_in_this_method": false}, "notes_on_the_results": {"notes": ["Both edges belong to the majority spin.", "The remaining notes are on the crystal's structure and ground state.", "Its Eu has a moment of about 6 μB, which marks it as trivalent, or nearly so. The real trivalent ion has no moment in its ground state, since its orbital moment, which is left out here, cancels its spin. r²SCAN also puts its one empty majority-spin 4f level at or just above the Fermi level, which closes any real gap or makes it far too narrow.", "The magnetic order is undecided, since the lowest states are too close to rank with confidence.", "A distortion to a lower symmetry strains the crystal by up to 0.4%, which is averaged out in the structure that is given."]}, "run_times": {"this_property": ["HSE06 single point with band energies (14 atoms, 36 k-points, bands at 3 k-points, spin-polarised): 30 s on 16 vCPUs (AMD EPYC)."]}}